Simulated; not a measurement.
{"formula": "Ga2SiS", "space_group": "I-42d", "property": "point defect", "of": {"defect": "Sn on Ga's site"}, "method": {"name": "HSE06 supercell at one k-point, with the atoms held where r²SCAN left them after a search in PBEsol, and corrected for its size", "program": "VASP 6.6.1, with our DFT code for the band gap and the permittivities, and pydefect 0.10.1 for the correction"}, "notes": ["Charges from +1 to −1 were calculated, in a supercell of 48 atoms whose images lie 10.4 Å apart. There, at one mean-value k-point, away from Γ, VASP relaxed eleven defect structures with PBEsol, and then, with r²SCAN, the best at each charge that the defect held. A relaxation stops, often at its first step in the second functional, once it is predicted to gain under 4 meV more in the first or 8 meV in the second, and that gain is counted. One that runs out of steps may have up to 50 meV left. The size correction (after Kumagai and Oba) uses a static permittivity of 13.5 to 14.8 by axis.", "Only the nearest neighbours are listed, so longer bonds may be left out.", "The remaining notes are on the crystal's structure and ground state.", "The gap in r²SCAN is typically 20 to 30% too narrow, by our tests."], "values": {"host_band_gap_eV": 2.12, "stable_charges": [1, -1], "further_charges_may_be_stable": true, "transition_levels": [{"charges": "+1/-1", "above_valence_band_eV": 1.6, "below_conduction_band_eV": 0.51}]}, "structure": {"cell": {"a": 5.536, "c": 11.236}, "sites": [["Ga", "8d", 0.2392, 0.25, 0.125], ["Si", "4a", 0, 0, 0], ["S", "4b", 0, 0, 0.5]], "relaxed_in": "r²SCAN", "starting_structure": "a calculated one from the Alexandria database"}, "ground_state": {"method": "r²SCAN", "program": "our DFT code", "energy_above_hull_meV_per_atom": 51, "magnetic_order": "none"}, "notes_on_the_results": {"notes": ["VASP then ran HSE06 on four of the defect's structures and on the perfect cell, with the atoms held. Those are the states that were stable in r²SCAN or might become so, and the hybrid hasn't tested any other charge. The valence-band top is the perfect cell's highest level, moved by r²SCAN's step from its k-point to the true top, and the gap of 2.1 eV is HSE06's by our DFT code.", "As the Fermi level rises through the gap, the defect's charge goes from +1 to −1. (+1/−1) lies 1.60 eV above the valence-band top and 0.51 eV below the conduction-band bottom. It takes more than one electron at once, but there the charge 0 lies 0.01 eV higher, so near that a negative U isn't shown.", "Counting from the valence-band top, the study from r²SCAN's energies, in the same gap, has (+1/0) at 1.51 eV; (0/−1) at 1.57 eV. That study's energy at a charge of 0 isn't plain r²SCAN's, whose self-interaction tends to spread a carrier. The trapped electron's energy is taken from its orbital, as calculated in the same structure without that carrier. Not all of that study's levels are settled.", "At a charge of +1, it has 2 Si at 2.53 Å and 2 S at 2.56 Å, where Ga had 2 Si at 2.38 Å and 2 S at 2.44 Å. At a charge of −1, it has 2 Si at 2.66 Å and 2 S at 2.70 to 2.78 Å, where Ga had 2 Si at 2.38 Å and 2 S at 2.44 Å, and lies 0.6 Å off the site.", "With self-interaction taken out, the study in r²SCAN traps an electron 0.61 eV from the conduction-band bottom, at a charge of 0. Methods can differ by half an eV or more on such a carrier, even on one structure."], "on_the_method": {"known_error": "Twenty donors' levels were 0.13 eV from measured ones on average, but the eight deeper than 0.1 eV were 0.3 off and the worst 1.2."}}, "run_times": {"this_property": ["Our DFT code, r²SCAN single point (8 atoms, 75 k-points): 6 s on 4 vCPUs (AMD EPYC).", "Our DFT code, HSE06 single point with band energies (8 atoms, 75 k-points, bands at 2 k-points): 42 s on 16 vCPUs (AMD EPYC).", "Our DFT code, r²SCAN single point with band energies (8 atoms, 147 k-points, bands at 4 k-points): 6 s on 4 vCPUs (Intel Xeon 6975P-C).", "Our DFT code, r²SCAN DFPT Γ-point phonons, permittivity and Born charges with their ground state (8 atoms, 5×5×5 k-mesh, 9×9×9 k-mesh for the density and further k-points of its own for the field's response): 46 s on 16 vCPUs (AMD EPYC).", "pydefect, finite-size charge corrections, 18 runs: 2 to 3 s each on 4 vCPUs, summing to 42 s.", "Its runs, timed or not, include those on the perfect crystal, and the semilocal search for the defect's structures."]}}